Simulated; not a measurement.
{"property": "binding energies and charge levels of a defect pair", "host": "wurtzite AlN", "formula": "AlN", "space_group": "P6_3mc", "defect": "S on a site of N next to Ti on a site of Al", "symbol": "S_N–Ti_Al", "method": "The defects' values and the gaps are calculated by DFT, and not measured. The main ones are the hybrid HSE06's, with PBE0's and r²SCAN's beside them where those were obtained. The program is the DFT code, a plane-wave PAW code, at 420 eV, with one mean-value k-point in each supercell. In every functional the cell is held at r²SCAN's lattice, and the host's sites and the distances between them are r²SCAN's. At each charge r²SCAN relaxed many starts in the small cell (sites, bonds made or broken, spins and random moves), and the best of those in the main cell. HSE06 then relaxed the best few at the charges that might be stable, with further starts where a carrier might settle on one atom. PBE0, whose gap is wider, relaxed HSE06's lowest states again. Charged cells have Kumagai and Oba's correction (Phys. Rev. B 89, 195205), by our own code, with the static permittivity. Band edges are the perfect crystal's in the same functional, a hybrid's from a coarse mesh plus r²SCAN's change to a fine one, and they aren't shifted to the measured gap. As a check of the size, r²SCAN's lowest structures were relaxed again in the large cell. There is no spin–orbit coupling, dispersion term or vibrational energy. Each run's spin is collinear and fixed. Open shells with no net spin were tried only on dangling bonds in a covalent crystal, or where some moments had turned over by themselves. Holes on separate anions were mostly tried only with parallel spins, so their net spin is undecided.", "known_error": "Against 60 measured levels of pairs, most of them in Si and none a deep one in an oxide, this method's HSE06 missed by 0.09 eV on average and by at most 0.42, so close levels or spins may be in the wrong order, and 14 of the 60 came out metastable or at or beyond a band's edge. Against 18 measured binding energies HSE06 missed by 0.21 eV on average and by at most 0.74, nearly always binding too strongly. Other functionals' values weren't checked against measurements. Levels in wide-gap oxides and nitrides are probably less sure, since they move with the share of exact exchange. The large cell moved about 95% of r²SCAN's levels and bindings by 0.09 eV or less, though it tends to move a layered host's further. Searching 61 defects again, with three times the random moves, found a lower state in HSE06 for 5 of them, by 0.2 to 0.5 eV, and at 7 of 183 stable charges.", "definitions": "The two parts are nearest neighbours of their kinds of site, and an interstitial lies beside its partner or on an atom beside it. A binding energy is the separate parts' energy less the pair's, so it's positive where they attract. At a fixed charge the parts share it in the cheapest way that their counted states allow, which may leave a hole (h⁺) or an electron (e⁻) to the crystal. At a given Fermi level each has its own stable charge, and electrons come and go at that level. A neutral defect is the lowest of its neutral state and its charged ones with their carriers given to the crystal, at the band's edge or self-trapped. Each charge has the lowest sites, shape and spin that were found for it, so a level may join states on unlike sites. Levels are thermodynamic. Stable charges, structures and unlabelled values are HSE06's. A level at or just beyond an edge is of a localised state, and may lie inside the real gap, above all where HSE06's is too narrow. Another functional's values are for the same charges, from its own valence band, and may lie outside its own gap. They're left out where no such state was obtained in it, or its lowest isn't counted. A state isn't counted if a carrier has over 30% of its weight spread on the far half of the atoms, so shallow, hydrogen-like levels are missing, and such a donor or acceptor shows as charged across the gap. Nor is one in which the host breaks down at an extreme charge, by joining its anions with more holes than the parts bring or by further atoms leaving their sites, though most that have a milder charge's shape do count, as do most pairs with v_O at +2. Such states weren't searched in full. A state's energy is its cell's less the perfect cell's, with its electrons exchanged at the valence band's top and no reservoir for its atoms. Its nearest atoms are in Å from its middle. An atom's moment is the spin in its share of the cell, which can be a neighbour's dangling bond's. A small v is a vacancy.", "notes_with_values_in_HSE06_unless_they_name_another_method": ["Some of these results are doubtful; see the notes after them."], "band_gap_eV": {"HSE06": 5.6, "PBE0": 6.32, "r2SCAN": 4.88}, "binding_energies": {"at_fixed_charge": [{"reaction": "S_N(+1) + Ti_Al(+1) → S_N–Ti_Al(+2)", "binding_eV": {"HSE06": -0.5, "PBE0": -0.5, "r2SCAN": -0.47, "r2SCAN_in_the_large_cell": -0.46}}, {"reaction": "S_N(+1) + Ti_Al(0) → S_N–Ti_Al(+1)", "binding_eV": {"HSE06": 0.5, "PBE0": 0.5, "r2SCAN": 0.55, "r2SCAN_in_the_large_cell": 0.57}}, {"reaction": "S_N(+1) + Ti_Al(-1) → S_N–Ti_Al(0)", "binding_eV": {"HSE06": 1.43, "PBE0": 1.43, "r2SCAN": 1.48, "r2SCAN_in_the_large_cell": 1.48}}], "by_fermi_level_in_HSE06": [{"fermi_level": "the valence band's top", "reaction": "S_N(+1) + Ti_Al(+1) → S_N–Ti_Al(+2)", "binding_eV": {"HSE06": -0.5}}, {"fermi_level": "mid-gap", "reaction": "S_N(+1) + Ti_Al(+1) + e⁻ → S_N–Ti_Al(+1)", "binding_eV": {"HSE06": -0.27}}, {"fermi_level": "the conduction band's bottom", "reaction": "S_N(0) + Ti_Al(-1) → S_N–Ti_Al(0) + e⁻", "binding_eV": {"HSE06": 1.13}}], "between_neutral_defects_in_HSE06": {"binding_eV": {"HSE06": 1.78}, "with_their_carriers_in_the_crystal": []}, "further_apart_in_r2SCAN": {"charge": 2, "about": "Some pairings beyond nearest neighbours, on the nearest pair's kinds of site, each relaxed once at its spin, with no search. A negative energy means that it's bound more strongly.", "pairings": [{"sites_apart_Å": 3.08, "energy_above_the_nearest_pair_eV": {"r2SCAN": -0.02}}, {"sites_apart_Å": 3.64, "energy_above_the_nearest_pair_eV": {"r2SCAN": -0.06}}, {"sites_apart_Å": 3.64, "energy_above_the_nearest_pair_eV": {"r2SCAN": -0.04}}, {"sites_apart_Å": 4.37, "energy_above_the_nearest_pair_eV": {"r2SCAN": -0.06}}, {"sites_apart_Å": 4.37, "energy_above_the_nearest_pair_eV": {"r2SCAN": -0.04}}, {"sites_apart_Å": 4.37, "energy_above_the_nearest_pair_eV": {"r2SCAN": -0.03}}]}}, "stable_charges_in_HSE06": [2, 1, 0], "charge_transition_levels": [{"transition": "(+2/+1)", "above_valence_band_eV": {"HSE06": 2.57, "PBE0": 2.94, "r2SCAN": 2.22, "r2SCAN_in_the_large_cell": 2.22}, "below_conduction_band_in_HSE06_eV": 3.03}, {"transition": "(+1/0)", "above_valence_band_eV": {"HSE06": 4.01, "PBE0": 4.39, "r2SCAN": 3.47, "r2SCAN_in_the_large_cell": 3.47}, "below_conduction_band_in_HSE06_eV": 1.58}], "levels_at_or_just_beyond_an_edge_in_HSE06": [{"transition": "(0/-1)", "above_valence_band_eV": {"HSE06": 5.75, "PBE0": 6.13, "r2SCAN": 5.12, "r2SCAN_in_the_large_cell": 5.13}, "below_conduction_band_in_HSE06_eV": -0.15, "below_conduction_band_in_PBE0_eV": 0.19}], "parts_alone": {"S_N": {"stable_charges_in_HSE06": [1, 0], "charge_transition_levels": [{"transition": "(+1/0)", "above_valence_band_eV": {"HSE06": 5.29, "PBE0": 5.67, "r2SCAN": 4.65, "r2SCAN_in_the_large_cell": 4.67}, "below_conduction_band_in_HSE06_eV": 0.3}], "levels_at_or_just_beyond_an_edge_in_HSE06": [{"transition": "(0/-1)", "above_valence_band_eV": {"HSE06": 5.71, "PBE0": 6.09, "r2SCAN": 5.27, "r2SCAN_in_the_large_cell": 5.22}, "below_conduction_band_in_HSE06_eV": -0.11, "below_conduction_band_in_PBE0_eV": 0.24}]}, "Ti_Al": {"stable_charges_in_HSE06": [1, 0, -1], "charge_transition_levels": [{"transition": "(+1/0)", "above_valence_band_eV": {"HSE06": 3.56, "PBE0": 3.93, "r2SCAN": 3.25, "r2SCAN_in_the_large_cell": 3.25}, "below_conduction_band_in_HSE06_eV": 2.04}, {"transition": "(0/-1)", "above_valence_band_eV": {"HSE06": 4.95, "PBE0": 5.33, "r2SCAN": 4.4, "r2SCAN_in_the_large_cell": 4.38}, "below_conduction_band_in_HSE06_eV": 0.65}]}}, "states": [{"method": "HSE06", "charge": 2, "stable_for_fermi_levels_eV": [0.0, 2.57], "net_spin_μB": 0, "structure": "One Ti lies 0.63 Å from a 4-fold site of Al, with 4 N at 1.89 to 2.28 Å and 1 S at 2.37 Å. One S lies on a 4-fold site of N, with 3 Al at 2.23 Å and 1 Ti at 2.37 Å. Those two atoms are 2.37 Å apart.", "energy_eV": {"HSE06": -2482.372}, "of_which_Kumagai_Oba_correction_eV": 1.066, "nearest_atoms": ["Ti 0.00 0.00 -1.19", "S 0.00 0.00 1.19", "N 1.63 -0.95 -1.23", "N -1.63 -0.95 -1.23", "N 0.00 1.89 -1.23", "Al 1.79 -1.04 2.02", "Al -1.79 -1.04 2.02", "Al 0.00 2.07 2.02", "N 0.00 0.00 -3.47"]}, {"method": "HSE06", "charge": 1, "stable_for_fermi_levels_eV": [2.57, 4.01], "net_spin_μB": 1, "structure": "One Ti lies 0.59 Å from a 4-fold site of Al, with 4 N at 1.91 to 2.38 Å and 1 S at 2.36 Å. One S lies on a 4-fold site of N, with 3 Al at 2.21 Å and 1 Ti at 2.36 Å. Those two atoms are 2.36 Å apart. Its largest moments, in μB, are 0.83 on Ti.", "energy_eV": {"HSE06": -2479.8}, "of_which_Kumagai_Oba_correction_eV": 0.335, "nearest_atoms": ["Ti 0.03 -0.01 -1.18", "S -0.03 0.01 1.18", "N 1.68 -0.98 -1.28", "N -0.05 1.97 -1.28", "N -1.73 -0.96 -1.28", "Al -1.81 -1.02 1.98", "Al 1.75 -1.02 1.98", "Al -0.03 2.08 1.98", "N -0.03 0.01 -3.55"]}, {"method": "HSE06", "charge": 0, "stable_for_fermi_levels_eV": [4.01, 5.6], "net_spin_μB": 2, "structure": "One Ti lies 0.59 Å from a 4-fold site of Al, with 4 N at 2.04 to 2.42 Å and 1 S at 2.35 Å. One S lies on a 4-fold site of N, with 3 Al at 2.20 Å and 1 Ti at 2.35 Å. Those two atoms are 2.35 Å apart. Its largest moments, in μB, are 1.47 on Ti.", "energy_eV": {"HSE06": -2475.786}, "of_which_Kumagai_Oba_correction_eV": 0, "nearest_atoms": ["Ti 0.00 0.00 -1.17", "S 0.00 0.00 1.17", "N -1.76 1.02 -1.28", "N 1.76 1.02 -1.28", "N 0.00 -2.04 -1.28", "Al 1.77 1.03 1.98", "Al -1.77 1.03 1.98", "Al 0.00 -2.05 1.98", "N 0.00 0.00 -3.60"]}, {"method": "HSE06", "charge": -1, "stable_for_fermi_levels_eV": null, "net_spin_μB": 1, "structure": "One S lies on a 4-fold site of N, with 3 Al at 2.20 to 2.29 Å and 1 Ti at 2.37 Å. One Ti lies 0.56 Å from a 4-fold site of Al, with 4 N at 2.03 to 2.45 Å and 1 S at 2.37 Å. Those two atoms are 2.37 Å apart. Its largest moments, in μB, are 1.48 on Ti and -0.26 on Al.", "energy_eV": {"HSE06": -2470.035}, "of_which_Kumagai_Oba_correction_eV": 0.044}, {"method": "HSE06", "charge": -2, "stable_for_fermi_levels_eV": null, "net_spin_μB": 2, "structure": "One S lies on a 4-fold site of N, with 3 Al at 2.19 to 2.28 Å and 1 Ti at 2.37 Å. One Ti lies 0.57 Å from a 4-fold site of Al, with 4 N at 2.08 to 2.48 Å, 1 S at 2.37 Å and 2 Al at 2.67 Å. Those two atoms are 2.37 Å apart. Its largest moments, in μB, are 1.78 on Ti, -0.25 on Al, 0.11 on N, 0.10 on S and 0.10 on N.", "energy_eV": {"HSE06": -2463.835}, "of_which_Kumagai_Oba_correction_eV": 0.523}], "search": {"charges_tried": [-2, -1, 0, 1, 2, 3, 4], "r2SCAN_relaxations_in_the_small_cell": 373, "r2SCAN_relaxations_in_the_main_cell": 33, "HSE06_relaxations": 14}, "host_crystal": {"lattice": "relaxed in r²SCAN", "primitive_cell_Å": ["3.1066 0.0000 0.0000", "-1.5533 2.6904 0.0000", "0.0000 0.0000 4.9785"], "atoms_Å": ["Al 0.0000 1.7936 0.0010", "Al 1.5533 0.8968 2.4902", "N 0.0000 1.7936 1.9008", "N 1.5533 0.8968 4.3900"], "static_permittivity_in_r2SCAN_xx_yy_zz": [7.7, 7.7, 9.1], "supercells": {"small": {"atoms": 72, "nearest_image_Å": 9.6}, "main": {"atoms": 160, "nearest_image_Å": 12.4, "matrix": [[-4, 0, 0], [1, -2, 2], [2, 5, 0]], "k_point": [0.188, 0.145, 0.25]}, "large": {"atoms": 320, "nearest_image_Å": 15.9}}}, "notes_on_the_results": {"notes_with_values_in_HSE06_unless_they_name_another_method": ["S_N–Ti_Al(-1) has another spin within 0.1 eV, so its spin is undecided."]}, "run_times": ["search of many r²SCAN relaxations, four at a time, in the small cell, 11 runs (72 atoms): 371 to 2,177 s each on 16 vCPUs (AMD EPYC, Intel Xeon).", "r²SCAN relaxation, in the main cell, 40 runs: 26 to 203 s each on 8 vCPUs (AMD EPYC, Intel Xeon).", "HSE06 band edges, in the primitive cell (4 atoms): 8 s on 32 vCPUs (AMD EPYC).", "r²SCAN band edges, in the primitive cell, 2 runs (4 atoms): 6 to 10 s each on 32 vCPUs (AMD EPYC).", "HSE06 relaxation, in the main cell, 15 runs: 5 to 14 s each on one H100.", "r²SCAN relaxation, in the large cell: 29 s on 32 vCPUs (AMD EPYC).", "r²SCAN relaxation, in the large cell, 4 runs: 5 to 8 s each on one H100.", "PBE0 relaxation, in the main cell, 5 runs: 4 to 8 s each on one H100.", "PBE0 band edges, in the primitive cell (4 atoms): 9 s on 32 vCPUs (AMD EPYC)."]}